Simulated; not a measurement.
{"formula": "LaTiO2N", "space_group": "P1", "property": "Bader charges", "method": {"name": "r²SCAN, with Bader's analysis of the density", "program": "our DFT code", "known_error": "In our tests on over 100 crystals, our DFT code's and VASP's mean charges of an element differed by 0.01 e in the median, and by about 0.3 e at most, in perchlorates, where our DFT code's match a calculation with all the electrons."}, "notes": ["Sites are numbered by element in the order of the structure's list, and are given only where an element's atoms differ by 0.05 e or more.", "A Bader charge is not an oxidation state: in a salt it's usually smaller, and in an alloy it also counts how the atoms share the space.", "Our own script averages the atoms' charges, and gives any maximum of the density on a bond between two like atoms of a non-metal or metalloid to those atoms."], "structure": {"cell": {"a": 5.589, "b": 5.604, "c": 7.863, "alpha": 89.87, "beta": 89.88, "gamma": 88.98}, "sites": [["La", "1a", 0, 0, 0], ["La", "1a", 0.0037, 0.9974, 0.4745], ["La", "1a", 0.495, 0.4955, 0.4725], ["La", "1a", 0.4972, 0.4913, 0.0036], ["Ti", "1a", -0.0016, 0.5002, 0.7458], ["Ti", "1a", 0.5023, 0.9956, 0.7341], ["Ti", "1a", 0.5106, 0.9865, 0.2393], ["Ti", "1a", 0.9926, 0.5045, 0.2356], ["O", "1a", 0.0514, 0.4282, 0.4814], ["O", "1a", 0.2447, 0.757, 0.7124], ["O", "1a", 0.2471, 0.229, 0.183], ["O", "1a", 0.2711, 0.2499, 0.7762], ["O", "1a", 0.4622, 0.0512, 0.4854], ["O", "1a", 0.5413, 0.9355, 0.9708], ["O", "1a", 0.7419, 0.7328, 0.6766], ["O", "1a", 0.7669, 0.2232, 0.7341], ["N", "1a", 0.2648, 0.7326, 0.2385], ["N", "1a", 0.743, 0.2484, 0.2198], ["N", "1a", 0.7603, 0.7512, 0.279], ["N", "1a", 0.9696, 0.5432, 0.9729]], "relaxed_in": "r²SCAN", "starting_structure": "a calculated one from the Alexandria database"}, "values": {"mean_charges_e": {"La": 2.07, "Ti": 2.2, "O": -1.33, "N": -1.61}, "charges_of_unlike_sites_e": {"Ti1": 2.2, "Ti2": 2.32, "Ti3": 2.16, "Ti4": 2.14, "N1": -1.65, "N2": -1.65, "N3": -1.59, "N4": -1.55}, "mean_basin_volumes_Å3": {"La": 17.7, "Ti": 6.9, "O": 12.1, "N": 12.8}}, "ground_state": {"method": "r²SCAN", "program": "our DFT code", "energy_above_hull_meV_per_atom": 28, "magnetic_order": "none"}, "notes_on_the_results": {"notes": ["The remaining notes are on the crystal's structure and ground state.", "The crystal lies 28 meV per atom above another structure of this formula, one from the Materials Project in space group I2_12_12_1.", "At its size, the gap in r²SCAN is typically 20 to 40% too narrow, by our tests, and can be under half the real one."]}, "run_times": {"this_property": ["Our DFT code, r²SCAN single point with Bader charges (20 atoms, 150 k-points): 38 s on 16 vCPUs (Intel Xeon)."]}}